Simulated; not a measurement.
{"formula": "HfZrTa4", "space_group": "F-43m", "property": "electric field gradients and quadrupole couplings", "method": {"name": "r²SCAN", "program": "dft", "known_error": "In our tests on 74 crystals, none a known magnet or with a U, 83 quadrupole couplings lay typically 10% from the measured ones, but small ones can be far off, and in four salts with nearly degenerate d orbitals Fe's Mössbauer splittings were mostly 1.6 to 3 times too large."}, "notes": ["The gradients are for atoms at rest. Vzz is the tensor's principal value of largest size. A coupling is the size of eQVzz/h, for the isotope's tabulated quadrupole moment Q (Stone, IAEA, INDC(NDS)-0833, 2021).", "Spin–orbit coupling is left out, which can move the gradients at and beside Hf and Ta. In our tests it moved some heavy elements' by next to nothing, and Bi's in Bi₂Se₃ by over half.", "The gradients are those of the magnetic state, whose order, uneven filling of the orbitals or slight distortion can give a site a gradient or an asymmetry that the structure's symmetry forbids. Where it makes a site's atoms differ, the largest is given. An NQR line leaves out the hyperfine field of that order, which would split it."], "caution": "The crystal's structure or ground state is in some doubt; see the notes after the results.", "structure": {"cell": {"a": 7.838}, "sites": [["Hf", "4a", 0, 0, 0], ["Zr", "4c", 0.25, 0.25, 0.25], ["Ta", "16e", 0.625, 0.625, 0.625]], "relaxed_in": "r²SCAN", "starting_structure": "a calculated one from the Alexandria database"}, "values": {"sites": {"Hf": {"Vzz_1e21_V_per_m2": 0.0}, "Zr": {"Vzz_1e21_V_per_m2": 0.0}, "Ta": {"Vzz_1e21_V_per_m2": 4.82, "asymmetry": 0.0, "Vzz_axis": "along ⟨111⟩", "isotope": "181Ta", "quadrupole_coupling_size_MHz": 369, "highest_NQR_line_MHz": 79.1}}}, "ground_state": {"method": "r²SCAN", "program": "dft", "energy_above_hull_meV_per_atom": 108, "magnetic_order": "ferromagnetic"}, "notes_on_the_results": {"notes": ["Among the atoms of Ta, Vzz lies along 4 different directions.", "By Löwdin's projections, Ta's d orbitals hold 4.22 electrons, and dxy + dx²−y² − (dxz + dyz)/2 − dz² is −0.15, with z along the axis of Vzz. These counts move charge from anions to cations, so they compare only between sites with like neighbours, and to about 0.03 electron. A positive imbalance makes Vzz more positive, but uneven p orbitals, which aren't counted, often outweigh it.", "The remaining notes are on the crystal's structure and ground state.", "Another structure of this formula, one from our own calculations in space group P-3m1, lies 34 meV per atom below the crystal.", "DFT often gives a metal weak moments that the real one lacks, so this one's may not be real."]}, "run_times": {"this_property": ["r²SCAN single point with electric field gradients (6 atoms, 15×15×15 k-mesh, spin-polarised): 28 s on 16 vCPUs (AMD EPYC).", "r²SCAN single point with electric field gradients (6 atoms, 12×12×12 k-mesh, spin-polarised): 63 s on 4 vCPUs (AMD EPYC).", "r²SCAN single point (6 atoms, 9×9×9 k-mesh, spin-polarised): 36 s on 4 vCPUs (AMD EPYC).", "Together these used 14 vCPU-minutes."]}}